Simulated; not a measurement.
{"formula": "CeTeS", "space_group": "Pnma", "property": "altermagnetism and spin splitting", "method": {"name": "r²SCAN+rVV10", "program": "The DFT code and BoltzTraP2 26.3.1", "known_error": "Its classing of a given order agreed with a second analysis for all 137 antiferromagnets in our tests, and r²SCAN overstated the largest splitting by 40% in the one metal that we set against photoemission (Yang et al., arXiv:2405.12575)."}, "notes": ["The remaining notes are on the crystal's structure and ground state.", "r²SCAN leaves the 4f electron of trivalent Ce at the Fermi level, which can make an insulator a metal. A partly filled 4f shell has several states in r²SCAN, and a calculation can end in one that is up to 0.1 eV per atom above the lowest."], "caution": "Some of these results are doubtful; see the notes after them.", "values": {"is_altermagnet": true, "largest_spin_moment_within_a_sphere_μB": 0.32, "wave_type": "d", "mean_splitting_in_the_top_1_eV_of_filled_states_eV": 0.01, "mean_splitting_in_the_bottom_1_eV_of_empty_states_eV": 0.005, "largest_splitting_in_those_filled_states_eV": 0.049, "largest_spin_polarisation_of_a_current_percent": null, "is_clearly_below_other_sorts_of_order": false, "best_other_order_less_best_altermagnet_meV_per_magnetic_atom": -0.4}, "structure": {"cell": {"a": 7.765, "b": 4.364, "c": 8.854}, "sites": [["Ce", "4c", 0.2087, 0.25, 0.1222], ["Te", "4c", 0.4758, 0.25, 0.8392], ["S", "4c", 0.3532, 0.25, 0.4307]], "relaxed_in": "r²SCAN+rVV10", "starting_structure": "a guess, made by putting other elements into another crystal's structure, and relaxing or resizing it with learned potentials"}, "ground_state": {"method": "r²SCAN+rVV10", "program": "dft", "energy_above_hull_meV_per_atom": 85, "magnetic_order": "antiferromagnetic", "kind_of_order_is_decided_in_this_method": false}, "notes_on_the_results": {"notes": ["Those differ slightly, which adds to the error of any difference between the runs, and can by itself fail a check.", "In the calculated order, spins are parallel out to 4.36 Å, and opposed in all of the Ce–Ce pairs at 4.49 Å and in all at 6.26 Å. The real crystal's pattern can be another.", "It is an altermagnet, of d-wave type. No translation or inversion takes one spin's atoms to the other's, but a twofold screw rotation does. So the two spins' bands are split, with a sign that changes across two surfaces through Γ. Of the orders that were searched, the best that isn't an altermagnet lies within 4 meV per magnetic atom of it, which is too close to rank. An order that alternates from cell to cell is no altermagnet. For each of the 7 distinct ways to double the cell, the one that is most like this order was also run, with no atom moved from this order's own relaxed structure. The lowest of those, which alternates across the (101) planes, lies within 4 meV per magnetic atom of it, which is too close to rank. The energy that is given for the best other order counts the lowest of the doubled cells too.", "The splittings leave out spin–orbit coupling, and are between each band and the same band of the other spin at its k-point. A mean splitting is over a mesh of 251 k-points that is skewed to keep off the planes where symmetry allows no splitting. The largest splitting found in the top 1 eV of the filled states is 0.049 eV, between −0.76 and −0.71 eV from the Fermi level, at a point near k = (0.42, 0.41, 0.3). Bands are paired in order of energy, which understates a splitting where they cross. By BoltzTraP2, at 300 K and with one relaxation time for both spins, a current is polarised by 4% at most, which is less than the k-mesh resolves. Here k is in the reciprocal axes of the conventional cell.", "The remaining notes are on the crystal's structure and ground state.", "The magnetic order is undecided, since the lowest states are too close to rank with confidence. Only some starts reach its moments, and DFT often gives such a metal moments that the real one lacks, so this one's may not be real.", "Spin–orbit coupling takes the ground state's density of states at the Fermi level from 0.39 to 0.94 per eV per atom. So large a change may come from a sharp peak, and is then unreliable."]}, "run_times": {"this_property": ["r²SCAN+rVV10 single point with band energies (12 atoms, 320 k-points, bands at 125 k-points, spin-polarised): 1.9 min on 16 vCPUs (Intel Xeon).", "BoltzTraP2, band interpolation and Boltzmann transport for one spin (12 atoms, 24 bands, 186 irreducible k-points): 2 s on 16 vCPUs (AMD EPYC).", "r²SCAN+rVV10 single point, 6 runs (spin-polarised): from 44 s (12 atoms, 192 k-points) to 1.9 min (24 atoms, 96 k-points) on 16 vCPUs (Intel Xeon), summing to 8.7 min.", "r²SCAN+rVV10 single point, 2 runs (24 atoms, 96 k-points, spin-polarised): 48 to 57 min each on 16 vCPUs (Intel Xeon).", "Together these used 31 vCPU-hours."]}}